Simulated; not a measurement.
{"formula": "NaNi2IO6", "space_group": "R3", "property": "refractive index and optical absorption", "method": {"name": "r²SCAN+U by independent particles, moved to HSE06's gap, without excitons, local fields, phonons or spin–orbit coupling", "program": "dft", "known_error": "We have no test on magnets, and in our tests on 54 other crystals with direct gaps over 1.2 eV, it missed the refractive index measured below the gap by 3% on average."}, "notes": ["In a magnet one shift for all transitions is crude, and those within an ion's own shell, which colour many such crystals, are missing. If p, d or f levels of I form a band edge, spin–orbit coupling mixes them, which can brighten a weak or forbidden transition, though not one that parity forbids, and can shrink the spread between polarisations.", "The onsets share the error of HSE06's gap. In our tests on 44 magnetic insulators of 3d metals, HSE06 missed the measured gap, mostly an edge of absorption, by 0.7 eV on average, and was usually too wide.", "The remaining notes are on the crystal's structure and ground state.", "In our tests on oxides of divalent Mn or Ni, the gap in r²SCAN with a U was mostly too narrow, by up to 1.8 eV.", "r²SCAN+U can choose the wrong magnetic order, or give one to a crystal that really has none."], "structure": {"cell": {"a": 5.193, "c": 14.294}, "sites": [["Na", "3a", 0, 0, 0], ["Ni", "3a", 0, 0, 0.2016], ["Ni", "3a", 0, 0, 0.7139], ["I", "3a", 0, 0, 0.5183], ["O", "9b", 0.0258, 0.3496, 0.1163], ["O", "9b", 0.0689, 0.6993, 0.2688]], "relaxed_in": "r²SCAN+U (U = 2.4 eV on Ni)", "starting_structure": "a calculated one from the Alexandria database"}, "values": {"refractive_index_at_long_wavelengths": 1.94, "electronic_permittivity": 3.77, "refractive_index_at_589_nm": 1.99, "refractive_index_at_589_nm_by_polarisation": {"across c": 1.99, "along c": 1.98}, "birefringence_at_long_wavelengths": 0.011, "birefringence_at_589_nm": 0.011, "abbe_number": 28, "onset_of_direct_absorption_at_1_per_μm_eV": 3.96, "onset_above_band_gap_eV": 0.53, "onset_of_direct_absorption_at_10_per_μm_eV": 4.27, "direct_absorption_at_589_nm_per_μm": 0, "efficiency_of_an_ideal_solar_cell_0.5_μm_thick_by_direct_absorption_percent": 0.3}, "ground_state": {"method": "r²SCAN+U", "program": "dft", "energy_above_hull_meV_per_atom": 0, "magnetic_order": "ferrimagnetic"}, "notes_on_the_results": {"notes": ["Every transition is moved up by 1.08 eV, which makes the least direct gap 3.56 eV, as in HSE06. The band gap in HSE06 is 3.43 eV, and without a phonon or the flip of a spin nothing is absorbed between the two.", "The transition across r²SCAN+U's least direct gap, at Γ, is weak: its Kane energy 2|p|²/m is 0.20 eV, as a mean over polarisations (0.30 across c and 0.00 along c). That is summed over the 2 transitions within about 0.03 eV of the lowest. The first transition at that point whose mean Kane energy is 1 eV or more lies 0.78 eV higher.", "Direct absorption that is under 1 per μm, but can still matter in a thick piece, begins at the least direct gap of 3.56 eV.", "Some polarisation reaches 1 per μm at 3.90 eV, and at 4.05 eV all of them do, a spread of 0.15 eV. By axis, it is first reached at 3.90 eV across c and 4.05 eV along c.", "Up to 11 eV, the mean ε₂, smoothed by 0.1 eV, has peaks of 2.4 at 5.0 eV, 2.9 at 5.9 eV and 2.6 at 6.9 eV.", "The remaining notes are on the crystal's structure and ground state.", "Its opposed Ni moments are equal, as in an antiferromagnet, and it counts as ferrimagnetic only because no symmetry relates their sites."]}, "run_times": {"this_property": ["HSE06 single point with band energies (10 atoms, 4×4×4 k-mesh, bands at 2 k-points, spin-polarised): 42 s on 16 vCPUs (AMD EPYC).", "r²SCAN+U single point with independent-particle optics (10 atoms, 7×7×7 k-mesh, 86 bands, k·p interpolation between the k-points, spin-polarised): 69 s on 4 vCPUs (AMD EPYC).", "r²SCAN+U single point with independent-particle optics (10 atoms, 7×7×7 k-mesh, 1 k-point for the optics, 25 empty bands, spin-polarised): 62 s on 4 vCPUs (AMD EPYC).", "Together these used 20 vCPU-minutes."]}}